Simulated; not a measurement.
{"reaction": "Zr(NHMe)(OMe)3 → ZrH(OMe)3 + HN=CH2", "what": "β-Hydride elimination from NHMe in trimethoxo(methylamido)zirconium, in the gas", "ligands": {"NHMe": "methylamido", "OMe": "methoxo"}, "about": "Each species is calculated as one uncharged molecule in vacuum, in its lowest form found, whatever its form in a real solid, liquid or vapour. Molecules are chosen to fill series, and some have never been made.", "series": ["β-Hydride elimination from NHMe in M(NHMe)(OMe)3, in the gas", "β-Hydride elimination from X in Zr(OMe)3X, in the gas", "β-Hydride elimination from NHMe in Zr(NHMe)Z3, in the gas"], "method": {"program": "The DFT code, in Gaussian basis sets, with all electrons and scalar relativity (X2C).", "structures": "Shapes, conformers and spins were searched with the learned potential OrbMol-v2. The lowest few of each spin were then relaxed in PBE0-D3(BJ), which also gave the harmonic vibrations. That used x2c-TZVPPall on C and H, and the energies' basis on other atoms.", "energies": "Single points on those structures, each with a search for lower electronic states, in x2c-TZVPPall (quadruple zeta from K on) with added diffuse functions, and with no counterpoise correction. Open shells are unrestricted, and so is a singlet where that lowers it. Each species has the spin that is lowest in ωB97M-V, which is the main method. ωB97M(2) is a double hybrid.", "CCSD(T)": "On restricted Hartree–Fock orbitals, in x2c-TZVPPall, plus MP2's change on going to x2c-QZVPPall with added diffuse functions. Hf to Hg instead have cc-pwCVTZ-PP and cc-pwCVQZ-PP, with core potentials. The valence is correlated, with any shells just under it, and the rest is frozen. It isn't extrapolated to a complete basis.", "thermal_terms": "An ideal gas at 1 bar, of rigid rotors with PBE0-D3(BJ)'s unscaled harmonic vibrations. The entropy of modes under about 100 cm⁻¹ is damped by Grimme's formula. Only one conformer counts, so entropies and free energies of floppy molecules are rough. All the methods share these terms, and the spin–orbit shift.", "charges_and_bond_orders": "Intrinsic charges and spin populations come from the DFT code's own form of intrinsic atomic orbitals, and bond orders are Wiberg–Mayer indices in similar orbitals.", "spin_orbit_coupling": "Its shift is that of self-consistent two-component PBE0, in a triple-zeta basis with spin–orbit core potentials on heavy atoms. A light degenerate radical has its first-order lowering instead, and a free F, Cl or Br atom has its hydride's shift plus that lowering (an atom's from the DFT code's built-in PBE atom)."}, "check_against_measurements": "This kind of step is unchecked, as the check had no such case. On 16 measured enthalpies of reductive elimination (of H2, CH4, SiH4 or a halogen, mostly from groups 13 and 14), ωB97M-V is off by a mean of 11 kJ/mol (3.7%), and passes the marks that were set beforehand.", "check_of_the_search": "Of 139 random reactions that were searched again, with 2.5 times the effort and other random starts, 0 of 263 species and 2 of 32 saddles came out over 4 kJ/mol lower. The largest fall in a barrier was 41 kJ/mol (13%). The reaction enthalpies moved by a mean of 0.1 kJ/mol (0.04%). That leaves out 1 whose repeat hadn't ended.", "products_less_reactants": {"enthalpy_at_298_K_kJ_per_mol": {"ωB97M-V": 193.2, "PBE0-D3(BJ)": 208.3, "r²SCAN-D4": 204.9, "ωB97M(2)": 195.7, "CCSD(T)": 192.7}, "agreement": "The 5 values agree on its sign. They span 16 kJ/mol, or 8% of ωB97M-V's.", "its_parts_kJ_per_mol": {"ωB97M-V electronic energy": 210.5, "spin–orbit shift": 0.0, "PBE0-D3(BJ) zero-point energy": -17.5, "heating to 298 K": 0.2}, "PBE0-D3(BJ)_entropy_at_298_K_J_per_mol_K": 146, "ωB97M-V_Gibbs_energy_at_1_bar_kJ_per_mol": {"298 K": 150, "500 K": 118, "700 K": 86}, "D3(BJ)_dispersion's_part_of_PBE0's_value_kJ_per_mol": 8.8}, "barrier": {"path": "One step, in the reactant's spin, in which a hydrogen moves from the ligand's β carbon to the centre, through a four-membered ring. No other mechanism was searched, and one may be faster.", "search": "It's the lowest found in 40 tries with the learned potential OrbMol-v2, refined in PBE0-D3(BJ). It was followed downhill to both sides in PBE0-D3(BJ) too. ", "check_against_measurements": "This reaction counts as unchecked, as the check had too few cases like it. A check on 9 measured activation energies (of β-hydride elimination from alkyls of B, Al and Ga, and of the decay of SiH4, Si2H6 and GeH4) missed its marks, as only 5 gave a saddle in PBE0. With ωB97M-V added for such saddles, 9 of the same cases give one, and ωB97M-V is off by a mean of 10 kJ/mol (6.3%), and most on Si2H6, whose saddle lies under its products. Its changes between like molecules are 83% off, and too few are clear for a verdict.", "notes": ["In enthalpy the saddle lies below the separate products, so parting those takes more than this barrier."], "from_the_separate_reactants_to_the_saddle_without_tunnelling": {"enthalpy_at_298_K_kJ_per_mol": {"ωB97M-V": 169.0, "PBE0-D3(BJ)": 179.6, "r²SCAN-D4": 168.4, "ωB97M(2)": 172.0, "CCSD(T)": 170.2}, "agreement": "The 5 values agree on its sign. They span 11 kJ/mol, or 7% of ωB97M-V's.", "its_parts_kJ_per_mol": {"ωB97M-V electronic energy": 183.4, "spin–orbit shift": 0.0, "PBE0-D3(BJ) zero-point energy": -11.1, "heating to 298 K": -3.2}, "PBE0-D3(BJ)_entropy_at_298_K_J_per_mol_K": -23, "ωB97M-V_Gibbs_energy_at_1_bar_kJ_per_mol": {"298 K": 176, "500 K": 178, "700 K": 181}, "D3(BJ)_dispersion's_part_of_PBE0's_value_kJ_per_mol": -3.5}, "saddle_in_PBE0-D3(BJ)": {"imaginary_wavenumber_cm⁻¹": 98, "breaking": [{"bond": "C–H", "length_Å": 2.191, "order": 0.12}, {"bond": "Zr–N", "length_Å": 2.463, "order": 0.27}], "forming": [{"bond": "Zr–H", "length_Å": 1.921, "order": 0.67}], "moving_hydrogen's_intrinsic_charge_e": -0.34, "centre's_intrinsic_charge_e": 1.46, "atoms_Å": "Zr 0.000 0.000 0.000; C -0.839 0.911 2.554; N 0.320 0.388 2.411; H -1.717 0.273 2.492; H -1.372 1.265 0.458; H -1.016 1.950 2.837; H 1.067 1.069 2.515; C 2.926 1.135 -0.670; O 1.786 0.783 0.043; H 3.757 0.460 -0.437; H 2.751 1.099 -1.752; H 3.239 2.153 -0.413; C -0.744 -0.040 -3.211; O -0.361 0.004 -1.881; H 0.106 0.172 -3.867; H -1.139 -1.028 -3.470; H -1.523 0.703 -3.412; C -0.315 -2.938 1.315; O -0.476 -1.796 0.543; H -1.284 -3.421 1.484; H 0.338 -3.662 0.816; H 0.123 -2.695 2.290"}}, "rates": {"method": "Transition-state theory for this one path, with no tunnelling or recrossing. It's capped where the step or its reverse would outrun the collisions of hard spheres 5 Å across. It's the forward rate alone, in the high-pressure limit, so a small molecule at a reactor's pressure can be far slower, and a surface far faster. The rates aren't checked against measurements, and an error of 10 kJ/mol changes one 8-fold at 300 °C. The methods share their entropies, whose error can be tenfold too, and isn't in the spread.", "200 °C": {"log10_of_the_rate_per_s": {"ωB97M-V": -6.7, "PBE0-D3(BJ)": -7.8, "r²SCAN-D4": -6.6, "ωB97M(2)": -7.0, "CCSD(T)": -6.8}, "spread_across_methods_in_powers_of_ten": 1.2, "in_ωB97M-V": {"set_by": "the saddle", "ΔH_kJ_per_mol": 168, "log10_of_the_prefactor_of_exp(−ΔH/RT)_per_s": 11.9}}, "300 °C": {"log10_of_the_rate_per_s": {"ωB97M-V": -3.3, "PBE0-D3(BJ)": -4.2, "r²SCAN-D4": -3.2, "ωB97M(2)": -3.5, "CCSD(T)": -3.4}, "spread_across_methods_in_powers_of_ten": 1.0, "in_ωB97M-V": {"set_by": "the saddle", "ΔH_kJ_per_mol": 168, "log10_of_the_prefactor_of_exp(−ΔH/RT)_per_s": 12.0}}, "400 °C": {"log10_of_the_rate_per_s": {"ωB97M-V": -0.9, "PBE0-D3(BJ)": -1.7, "r²SCAN-D4": -0.8, "ωB97M(2)": -1.1, "CCSD(T)": -0.9}, "spread_across_methods_in_powers_of_ten": 0.9, "in_ωB97M-V": {"set_by": "the saddle", "ΔH_kJ_per_mol": 168, "log10_of_the_prefactor_of_exp(−ΔH/RT)_per_s": 12.2}}}, "species": [{"species": "Zr(NHMe)(OMe)3", "name": "trimethoxo(methylamido)zirconium", "formula": "C4H13NO3Zr", "spin": "singlet", "starts_relaxed": {"by the learned potential": 32, "by DFT, until clearly higher": 1}, "in_PBE0-D3(BJ)": {"bonds_to_the_centre": [{"ligand": "NHMe", "count": 1, "distances_Å": {"Zr–N": 2.045}, "bond_order": 0.96, "relaxed_force_constant_N_per_m": 289, "ligand's_intrinsic_charge_e": -0.37}, {"ligand": "OMe", "count": 3, "distances_Å": {"Zr–O": 1.925}, "bond_order": 0.98, "relaxed_force_constant_N_per_m": 367, "ligand's_intrinsic_charge_e": -0.39}], "angles_degrees": {"N–Zr–O": [106, 108, 109], "O–Zr–O": [108, 111, 114]}, "centre's_charge_e": {"intrinsic": 1.57, "Bader": 2.59}, "dipole_moment_D": 0.31, "highest_filled_level_eV": -6.23, "orbital_gap_eV": 5.91, "zero_point_energy_kJ_per_mol": 464.3, "entropy_at_298_K_J_per_mol_K": 545, "strongest_harmonic_infrared_bands_[cm⁻¹,km/mol]": [[522, 304], [558, 160], [1210, 1367], [2995, 282], [3002, 210]], "atoms_Å": "Zr 0.000 0.000 0.000; C -2.140 1.293 1.892; N -0.756 1.181 1.489; H -2.309 0.969 2.927; H -2.768 0.659 1.259; H -2.528 2.314 1.795; H -0.156 1.771 2.049; C 3.188 0.649 -0.520; O 1.849 0.502 -0.186; H 3.656 1.412 0.110; H 3.733 -0.290 -0.378; H 3.300 0.957 -1.565; C -1.801 0.457 -2.743; O -1.051 0.298 -1.589; H -1.163 0.730 -3.590; H -2.326 -0.470 -2.999; H -2.549 1.247 -2.614; C -0.391 -3.129 1.000; O -0.178 -1.857 0.498; H -1.132 -3.667 0.399; H 0.537 -3.711 0.992; H -0.756 -3.089 2.033"}}, {"species": "ZrH(OMe)3", "name": "hydridotrimethoxozirconium", "formula": "C3H10O3Zr", "spin": "singlet", "starts_relaxed": {"by the learned potential": 32, "by DFT, until clearly higher": 1}, "in_PBE0-D3(BJ)": {"bonds_to_the_centre": [{"ligand": "H", "count": 1, "distances_Å": {"Zr–H": 1.874}, "bond_order": 0.83, "relaxed_force_constant_N_per_m": 151, "ligand's_intrinsic_charge_e": -0.36}, {"ligand": "OMe", "count": 3, "distances_Å": {"Zr–O": 1.913}, "bond_order": 1.01, "relaxed_force_constant_N_per_m": 387, "ligand's_intrinsic_charge_e": -0.37}], "angles_degrees": {"H–Zr–O": [106], "O–Zr–O": [113]}, "centre's_charge_e": {"intrinsic": 1.47, "Bader": 2.5}, "dipole_moment_D": 2.9, "highest_filled_level_eV": -7.35, "orbital_gap_eV": 7.01, "zero_point_energy_kJ_per_mol": 341.6, "entropy_at_298_K_J_per_mol_K": 464, "strongest_harmonic_infrared_bands_[cm⁻¹,km/mol]": [[582, 430], [1206, 1340], [1632, 380], [3012, 315], [3082, 199]], "atoms_Å": "Zr 0.000 0.000 0.000; H -0.696 -1.569 -0.754; C 2.062 -0.812 2.438; O 1.179 -0.575 1.393; H 1.686 -0.382 3.371; H 2.193 -1.888 2.585; H 3.043 -0.373 2.226; C -2.488 1.809 1.182; O -1.511 0.974 0.655; H -2.536 2.751 0.626; H -2.279 2.038 2.232; H -3.468 1.327 1.125; C 1.611 1.687 -2.327; O 0.908 0.903 -1.421; H 1.586 1.231 -3.321; H 1.172 2.687 -2.398; H 2.657 1.790 -2.023"}}, {"species": "HN=CH2", "name": "methanimine", "formula": "CH3N", "smiles": "C=N", "spin": "singlet"}], "run_times": ["search over shapes, conformers and spins, with the learned potential OrbMol-v2, 3 runs (5 to 22 atoms): 16 to 166 s each on 4 vCPUs (AMD EPYC).", "PBE0-D3(BJ) relaxations and vibrations, in the DFT code, 2 runs (17 to 22 atoms): 176 to 334 s each on 8 vCPUs (AMD EPYC).", "single points in four functionals, with PBE0's charges and bond orders, in the DFT code, 3 runs (17 to 22 atoms): 104 to 209 s each on 8 vCPUs (AMD EPYC).", "PBE0-D3(BJ) relaxations and vibrations, in the DFT code (5 atoms): 31 s on 4 vCPUs (AMD EPYC).", "single points in four functionals, with PBE0's charges and bond orders, in the DFT code (5 atoms): 21 s on 4 vCPUs (AMD EPYC).", "PBE0 single points without and with spin–orbit coupling, in the DFT code, 2 runs (22 atoms): 19 to 21 s each on 8 vCPUs (AMD EPYC).", "CCSD(T) in a triple-zeta basis, and MP2 in a quadruple-zeta one, in the DFT code, 2 runs (22 atoms): 609 to 729 s each on 32 vCPUs (AMD EPYC).", "PBE0 single points without and with spin–orbit coupling, in the DFT code, 2 runs (5 to 17 atoms): 6 to 13 s each on 4 vCPUs (AMD EPYC).", "CCSD(T) in a triple-zeta basis, and MP2 in a quadruple-zeta one, in the DFT code (17 atoms): 329 s on 16 vCPUs (AMD EPYC).", "CCSD(T) in a triple-zeta basis, and MP2 in a quadruple-zeta one, in the DFT code (5 atoms): 10 s on 4 vCPUs (AMD EPYC).", "search for the saddle point, with the learned potential OrbMol-v2 (22 atoms): 557 s on 4 vCPUs (AMD EPYC).", "PBE0-D3(BJ) saddle search and vibrations, in the DFT code (22 atoms): 682 s on 8 vCPUs (AMD EPYC)."]}